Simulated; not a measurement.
{"formula": "Sr2Cu3AlGe4", "space_group": "P-4m2", "property": "orbital make-up of the electronic states", "method": {"name": "r²SCAN, with Löwdin's projections of the states", "program": "our DFT code", "known_error": "In our tests on 61 crystals, our DFT code and VASP agreed within 0.05 eV on a centre and 1 point on a share nine times in ten, but another choice of orbitals often changes a share by 10 to 60% of itself, and typically moves a centre by 0.1 eV, or by 0.3 for an early metal's d and 0.7 for a metal's p."}, "notes": ["Our DFT code projects the states on free atoms' orbitals, made orthogonal by Löwdin's method, and our own script averages over energy, so counts and shares are approximate.", "A shell's centre is the mean energy of the middle 80% of its filled states, over all its element's atoms, and its marks are the means around their 10% and 90% points. Its count includes its share of the bonds, so a formally empty shell has one too.", "Energies are from the Fermi level, and states are counted down to −12 eV, or −17 for Al 3p, Ge 4s and Ge 4p. A shell may have gaps between its marks, so its centre is a mean and needn't be a level. Weight in a distant band can pull a mark far out, and the centre too.", "Densities of states are of both spins, and are converged to about 5%, except beside narrow peaks and in dips. Those at the Fermi level are averaged over about 0.1 eV, so beside a steep edge they take in its tail.", "The rest of the states lies in shells that aren't named, such as most elements' outer s, or in no orbital, as between the atoms. Most metals' empty p shells aren't projected on, so their neighbours' counts and shares take in part of that weight.", "The empty d shell of Sr is projected on for the shares, and not for the counts.", "The d shell of Sr is wide enough to take in part of the neighbours' states, so its weight at the Fermi level can be too high."], "values": {"filled_shells": {"Cu 3d": {"electrons_per_atom": 9.7, "centre_eV": -3.29, "lower_mark_eV": -4.1, "upper_mark_eV": -2.2}, "Al 3p": {"electrons_per_atom": 2.2, "centre_eV": -4.36, "lower_mark_eV": -9.3, "upper_mark_eV": -1.2}, "Ge 4s": {"electrons_per_atom": 1.5, "centre_eV": -8.5, "lower_mark_eV": -10.7, "upper_mark_eV": -3.0}, "Ge 4p": {"electrons_per_atom": 3.4, "centre_eV": -2.89, "lower_mark_eV": -6.1, "upper_mark_eV": -0.6}}, "states_at_the_fermi_level_per_eV_per_atom": 0.3, "mean_states_per_eV_per_atom_in_ranges_from_the_fermi_level": {"−1.5 to 0 eV": 0.42, "−0.3 to 0 eV": 0.35, "0 to 0.3 eV": 0.27, "0 to 1.5 eV": 0.2}, "shares_at_the_fermi_level_percent": {"Ge 4p": 56, "Sr 4d": 16, "Cu 3d": 14, "Ge 4s": 4, "Al 3p": 3, "the rest": 7}, "states_at_the_fermi_level_per_eV_per_atom_of_its_element": {"Sr 4d": 0.23, "Cu 3d": 0.14, "Al 3p": 0.077, "Ge 4s": 0.03, "Ge 4p": 0.42}}, "structure": {"cell": {"a": 4.183, "c": 10.765}, "sites": [["Sr", "2g", 0, 0.5, 0.2561], ["Cu", "1a", 0, 0, 0], ["Cu", "2g", 0, 0.5, 0.6292], ["Al", "1b", 0.5, 0.5, 0], ["Ge", "1c", 0.5, 0.5, 0.5], ["Ge", "1d", 0, 0, 0.5], ["Ge", "2g", 0, 0.5, 0.8606]], "relaxed_in": "r²SCAN", "starting_structure": "a calculated one from the Alexandria database"}, "ground_state": {"method": "r²SCAN", "program": "our DFT code", "energy_above_hull_meV_per_atom": 29, "magnetic_order": "none"}, "notes_on_the_results": {"notes": ["Within 1.5 eV of the Fermi level the density of states, per eV and atom and averaged over about 0.1 eV, is highest (0.64) at the lower end of that range. Within 1.5 eV of the Fermi level it is lowest (0.10) at +0.90 eV."]}, "run_times": {"this_property": ["Our DFT code, r²SCAN single point with density of states, 2 runs (10 atoms, 324 k-points, 1,536-point k-mesh for the density of states): 34 to 38 s each on 16 vCPUs (AMD EPYC).", "Of these, the runs added for the analysis of the shells (methods run: r²SCAN) used 10 vCPU-minutes.", "Of these, the runs added for the analysis of the Fermi level (methods run: r²SCAN) used 9.1 vCPU-minutes.", "A calculation may also rest on runs that weren't added for it."]}}